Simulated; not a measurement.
{"formula": "HoPt3", "space_group": "Pm-3m", "property": "relaxed structure and ground state", "method": {"name": "PBE+D3", "program": "our DFT code", "in_general": "The crystal is relaxed with density functional theory in our DFT code, a plane-wave PAW code, using PBE+D3, with spin. That is PBE, a GGA functional, with the D3(BJ) correction for dispersion forces. DFT starts from a learned potential's guess (PET-MAD or PET-OMat) where that lies near the starting structure, and from the starting structure too where the guess goes far. A few collinear magnetic orders are tried wherever a moment survives, and the relaxation keeps the starting symmetry unless such an order lowers it. All this is at 0 K, for perfectly ordered crystals, without zero-point energy, spin–orbit coupling or a Hubbard U.", "caveats": ["Holding 4f in the core can leave false steps in formation energy against La and Lu, which keep it in the valence. We haven't measured them in PBE+D3. A frozen 4f shell overstates the lanthanides' contraction. In our r²SCAN tests against measured cells, insulators' volumes were typically 2% too large with Pr or Nd and 1 to 2% too small with Dy to Tm, against 0.5% too large with Y, La or Lu.", "Our PAW files hold the 4f electrons of Ho in the core, as those of a trivalent ion, so its 4f moments and levels are left out unless a method treats that shell by name."]}, "notes": ["Ho is calculated as trivalent, with its 4f electrons held in the core, so their moment and levels are left out. Its PAW file is pslibrary's, regenerated by Quantum ESPRESSO 7.5's atomic code with an added f projector that was set by agreement with VASP.", "Holding 4f in the core can leave false steps in formation energy against La and Lu, which keep it in the valence. We haven't measured them in PBE+D3. A frozen 4f shell overstates the lanthanides' contraction. In our r²SCAN tests against measured cells, insulators' volumes were typically 2% too large with Pr or Nd and 1 to 2% too small with Dy to Tm, against 0.5% too large with Y, La or Lu."], "structure": {"cell": {"a": 4.059}, "sites": [["Ho", "1a", 0, 0, 0], ["Pt", "3c", 0, 0.5, 0.5]], "relaxed_in": "PBE+D3", "starting_structure": "a measured one from the Crystallography Open Database", "before_relaxation": {"space_group": "Pm-3m", "cell": {"a": 4.058}, "sites": [["Ho", "1a", 0, 0, 0], ["Pt", "3c", 0, 0.5, 0.5]]}}, "values": {"volume_Å3_per_atom": 16.72, "density_g_per_cm3": 18.62, "formation_energy_eV_per_atom": -1.047, "band_gap_eV": 0.0, "magnetic_order_without_4f_moments": "none"}, "measured": ["Measured at an unlisted temperature: a = 4.058 Å (Moriarty et al., Acta Crystallographica 19, 285, 1965; COD 2310228). The relaxed volume is 0.1% larger."], "notes_on_the_results": {"notes": ["Relaxed HoPt₃: space group Pm-3m, 4 atoms in the primitive cell, 16.72 Å³ per atom, 18.62 g/cm³", "Neighbours: Ho has 12 Pt at 2.87 Å [cuboctahedron]. Pt has 4 Ho at 2.87 Å and 8 Pt at 2.87 Å [cuboctahedron].", "Formation energy: −1.047 eV per atom, from hcp Ho (space group P6_3/mmc) and fcc Pt (space group Fm-3m).", "Magnetism: no moments. No lower state came from starting with parallel spins. Ho's 4f moment is left out, since its 4f electrons are held in the core.", "Band gap (PBE+D3): none, so it is a metal. The density of states at the Fermi level, averaged over about 0.1 eV, is 0.76 per eV per atom."]}, "run_times": {"this_calculation": ["Our DFT code, PBE+D3 single point, 4 runs (4 atoms): from 2 s (500 k-points, light settings) to 15 s (500 k-points, spin-polarised, light settings) on 4 vCPUs (Intel Xeon), summing to 24 s.", "Our DFT code, PBE+D3 relaxation, 2 runs (4 atoms): 12 s (9×9×9 k-mesh, 5 steps) and 24 s (3,456 k-points, 4 steps) on 4 vCPUs (Intel Xeon).", "Our DFT code, PBE+D3 single point with band energies (4 atoms, 686 k-points, bands at 140 k-points): 6 s on 4 vCPUs (Intel Xeon).", "s-dftd3, D3 dispersion energies at several volumes (4 atoms): 1 s on 4 vCPUs (AMD EPYC).", "Together these used 4.5 vCPU-minutes."]}}